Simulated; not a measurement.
{"fragment": "HF", "formula": "HF", "covered_by": "F*, 16 in the cell, or 10.2 a nm²", "face": "IrSi(011)", "about": "Part of a network of reactions for the thermal atomic layer deposition of IrSi on itself. The slab was cut from the crystal at rev-vdW-DF2's lattice (a = 5.556, b = 3.295, c = 6.265 Å), and is 7.4 Å thick, with its lowest 50% of atoms held and Si outermost. In rev-vdW-DF2 it had the lowest surface energy, by only 1 to 3%, of 38 endings of 9 low-index faces that aren't polar, each in its smallest cell, at chemical potentials midway between those of the film's equilibria with its two neighbouring solids. In rev-vdW-DF2's tests of this slab with Cl, CO and an adatom, a finer k-mesh than the energies' moved an energy of adsorption by up to 0.03 eV (1.6%), and more held layers by 0.07 eV (4.1%), where the percentages are of those energies' mean size.", "method": "Plane-wave PAW DFT in our DFT code. rev-vdW-DF2 made the structures and vibrations, from starts that learned potentials proposed, and r²SCAN+rVV10, optB88-vdW and RPBE are single points on those structures. optB88-vdW is close kin to rev-vdW-DF2, so their agreement shows little. RPBE has no dispersion, so it binds large fragments too weakly, to the slab and to each other. A star marks what is adsorbed. Energies are electronic, with no zero-point energy unless they say so. PET-MAD ran with D3 dispersion. The slab is Ir48Si48, with its lowest 48 atoms held, in a cell of 1.57 nm² by 22.5 Å, with a dipole correction. Its k-mesh is 2×2 shifted for structures and 2×2 shifted for energies, which are extrapolated from a Gaussian smearing of 0.2 eV. Each energy had a search for lower electronic states. rev-vdW-DF2's also tested for a magnet, and the other methods have spin only where it found one. In a bond or a structure the slab's atoms are marked (s) and the layer's (l), and z is from the slab's highest atom under the layer alone. Atoms count as bonded within 1.22 times the sum of their covalent radii plus 0.1 Å, and hollows of different stacking aren't told apart. Wavenumbers are with the slab held still, so by the reduced mass the stretch of a bond to one of its atoms is too low, by up to about half where that atom is much the lighter. The layer is held still too, so the stretch of a heavy atom's bond to one of its light atoms can be several times too low. The layer's copies are spectators, and whatever the equation names is added to them. Every structure has that same count, which stay whole on the slab but are arranged anew, and its energy is taken against the layer alone, as its own search arranged it, which needn't be the lowest way. What is added can squeeze the spectators into the rest of a small cell, which can cost more than on a wide face at this coverage. Only a metal atom that is added, bare or in a complex, may bond to spectators, and not if one of its ligands is their like. Any other bond to one counts as another species, and so as another step. Whether such a layer would form, or last at a process's temperature, isn't tested here.", "the_layer_alone_in_rev-vdW-DF2": {"copies_by_their_bonds": {"F to 1 Si": 14, "F to 1 Ir and 1 Si": 2}, "it_rebuilds_the_face": "It moves atoms of the slab by up to about 1.5 Å."}, "known_errors": ["Against 9 binding energies of H, O and small molecules on Ru, Rh and Ir, derived from measurements, the mean absolute error was 0.33 eV (29% of the mean size) in rev-vdW-DF2, 0.49 (43%) in r²SCAN+rVV10, 0.33 (29%) in optB88-vdW and 0.29 (25%) in RPBE. In rev-vdW-DF2, all of them were too strong. RPBE's error is mostly that of NH₃ and two alkanes, which it binds too weakly or not at all. In rev-vdW-DF2, 7 differences between them of over 0.2 eV (0.61 on average) were 25% off, and 100% had the right sign. So rev-vdW-DF2 missed our pass mark (0.2 eV and 25%, with differences under 50% off and 85% right in sign). Trends between faces are barely tested. No measured case had a halogen, a precursor or a large ligand, or was on Mo or a compound.", "That check is of clean faces. Among spectators only two values were checked, water's binding among O on Ru and CO's barrier to burning among O on Rh (with 0.44 of a layer, against the measured 0.5), and the mean absolute error was 0.18 eV (20% of the mean size) in rev-vdW-DF2, 0.33 (37%) in r²SCAN+rVV10, 0.18 (21%) in optB88-vdW and 0.27 (30%) in RPBE. These are too few for a pass.", "A lower arrangement may exist. A fragment that is no step's reactant has seldom had such a start.", "Of 161 random states and tops on covered faces, a search twice as long from another seed found one lower by over 0.1 eV for 29 (18%), by 1.12 eV at most, and only a higher one for 25. It found one for 1 of the 2 that had none.", "In 14 random cases with no spin in the narrower cells, VASP's r²SCAN+rVV10 gave the saddles' heights over their two ends within 0.008 eV of this program's on average (1.0% of their mean size), and 0.04 eV at worst."], "search": "The learned potential PET-MAD relaxed 120 starts, and then 64 changes to the lowest. Some were set aside, as one of the slab's atoms left its site (16 starts); a spectator rose out of contact with the slab (14 starts); it bonded to a spectator (9 starts); it broke up (4 starts). Another learned potential relaxed the lowest again. DFT relaxed 5 of the proposed structures. The given state is from one that was taken from the path of a step.", "reaction": "HF(g) → HF*", "its_energy_eV": {"covered": {"rev-vdW-DF2": -0.27, "r²SCAN+rVV10": -0.39, "optB88-vdW": -0.31, "RPBE": 0.09, "range": "0.48 eV, 181% of their mean size (0.12 eV without RPBE)", "signs": "differ, but only by RPBE's"}, "clean": {"rev-vdW-DF2": -0.32, "r²SCAN+rVV10": -0.39, "optB88-vdW": -0.33, "RPBE": -0.13}}, "rise_from_the_clean_face_eV": {"rev-vdW-DF2": 0.06, "r²SCAN+rVV10": 0.0, "optB88-vdW": 0.02, "RPBE": 0.22, "range": "0.22 eV, of values near zero (0.06 eV without RPBE)", "signs": "too near zero to tell"}, "in_rev-vdW-DF2": {"bonded": "no bond to the slab", "bonded_on_the_clean_face": "no bond to the slab", "bonds_to_the_slab_Å": "none, and the nearest contact is 2.75 Å", "own_bonds_Å": {"F1–H2": 0.95}, "bader_charge_e": -0.0, "bader_charges_e": {"F1": -0.72, "H2": 0.72}, "work_function_eV": {"the_layer_alone": 6.93, "with_it": 6.8}, "wavenumbers_cm-1": "84 102 173 474 563 3627", "to_the_nearest_spectators_Å": ["H2–F(l) 1.76", "F1–F(l) 2.80", "F1–F(l) 2.88"], "structure_Å": "F1 0.00 0.00 0.98; H2 -0.85 -0.14 1.37; F(l) -2.59 0.07 1.16; F(l) 1.85 -2.10 0.94; F(l) 1.10 2.66 0.88"}, "doubts": ["Some of these results are doubtful; see the notes after them."], "notes_on_the_results": {"doubts": ["HF*, with the layer, moves an atom of the slab by about 2.08 Å, so it doesn't simply lie on the face as that was cut.", "In rev-vdW-DF2 3 of 5 starts of HF* didn't stay as they were. The lowest of those moved an atom of the surface by 2.3 Å, 0.16 eV below the given state, which may be short-lived."]}, "run_times": ["a search for a fragment's layers with the learned potential PET-MAD (120 atoms): 2,787 s on 16 vCPUs (AMD EPYC).", "anneals by molecular dynamics, and relaxations with a learned potential, and not DFT (112 atoms): 114 s on one shared H100.", "relaxations with a learned potential, and not DFT, 2 runs (112 to 114 atoms): 2 s each on one shared H100.", "rev-vdW-DF2 relaxation of a slab in our DFT code, 10 runs (112 to 114 atoms): 86 to 328 s each on 16 vCPUs (AMD EPYC, Intel Xeon).", "rev-vdW-DF2 single point on a slab in our DFT code, with a search for lower electronic states, 5 runs (112 to 114 atoms): 32 to 424 s each on 16 vCPUs (AMD EPYC, Intel Xeon).", "a search for a fragment's poses with the learned potential PET-MAD (98 atoms): 310 s on 16 vCPUs (Intel Xeon).", "a search for a fragment's poses among spectators with the learned potential PET-MAD (114 atoms): 845 s on 16 vCPUs (AMD EPYC).", "r²SCAN+rVV10 single point on a slab in our DFT code, with a search for lower electronic states, 3 runs (112 to 114 atoms): 143 to 233 s each on 16 vCPUs (AMD EPYC).", "optB88-vdW single point on a slab in our DFT code, with a search for lower electronic states, 3 runs (112 to 114 atoms): 35 to 49 s each on 16 vCPUs (AMD EPYC).", "RPBE single point on a slab in our DFT code, with a search for lower electronic states, 3 runs (112 to 114 atoms): 35 to 54 s each on 16 vCPUs (AMD EPYC).", "rev-vdW-DF2 force constants of an adsorbate by finite differences in our DFT code (114 atoms): 209 s on 16 vCPUs (AMD EPYC)."]}